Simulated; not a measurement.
{"formula": "BaWF7", "space_group": "P2_1/m", "property": "band gap and magnetic moments under pressure", "method": {"name": "r²SCAN+U (U = 3 eV on W), from cells of slightly less and more volume with the shape and atoms relaxed, at 0 K", "program": "dft", "known_error": "In our tests of r²SCAN on nine mostly stiff crystals without moments, the gap's dE/d ln V was on average 1.0 eV from the measured one and its dE/dP 7 meV per GPa, though a soft crystal's error per GPa can be many times that, and those tests say nothing of a magnet's slopes."}, "notes": ["The slopes leave out spin–orbit coupling, which can change them.", "The remaining notes are on the crystal's structure and ground state.", "The gap in r²SCAN+U may be too narrow, but a U on Mo or W can also open a gap in a crystal that is really a metal.", "The magnetic orders were compared without spin–orbit coupling, which is strong on W, and can change which is lowest.", "r²SCAN+U can choose the wrong magnetic order, or give one to a crystal that really has none.", "A U can give moments to a compound with one d electron that really has none, as it does the metal SrVO₃, and VO₂, whose ions really pair."], "caution": "Some of these results are doubtful; see the notes after them.", "values": {"gap_slope_with_pressure_meV_per_GPa": -5.7, "gap_slope_with_log_volume_eV": 0.26, "least_direct_gap_slope_with_log_volume_eV": 0.41, "log_moment_slope_with_log_volume": 0.03, "hydrostatic_bulk_modulus_GPa": 46.1}, "structure": {"cell": {"a": 5.029, "b": 7.491, "c": 6.912, "beta": 94.13}, "sites": [["Ba", "2e", 0.0339, 0.25, 0.2986], ["W", "2e", 0.4561, 0.25, 0.7751], ["F", "2e", 0.1499, 0.25, 0.9326], ["F", "2e", 0.5799, 0.25, 0.5104], ["F", "2e", 0.6128, 0.25, 0.0441], ["F", "4f", 0.2013, 0.0799, 0.6434], ["F", "4f", 0.321, 0.5421, 0.2064]], "relaxed_in": "r²SCAN+U (U = 3 eV on W)", "starting_structure": "a guess, made by putting other elements into another crystal's structure, and relaxing or resizing it with learned potentials"}, "ground_state": {"method": "r²SCAN+U", "program": "dft", "energy_above_hull_meV_per_atom": 0, "band_gap_eV": 1.86, "band_gap_with_spin_orbit_eV": 1.85, "magnetic_order": "ferromagnetic", "kind_of_order_is_decided_in_this_method": false}, "notes_on_the_results": {"notes": ["With 2% less and more volume (steps of 0.02 in ln V), and the shape and atoms relaxed, in the same magnetic order, the pressure changes by +0.97 and −0.87 GPa, which is a bulk modulus of 46.1 GPa. Each 1% of volume changes a by 0.49%, b by 0.22% and c by 0.30%, and the angles too.", "The r²SCAN+U gap changes by −9 meV when squeezed and by +2 meV when stretched, so dE/d ln V is 0.26 eV and dE/dP is −5.7 meV per GPa. The two sides differ, so that slope is rough.", "The least direct gap changes by −9 meV when squeezed and by +8 meV when stretched, so its dE/d ln V is 0.41 eV and its dE/dP is −8.9 meV per GPa.", "The integral of the spin density's size, which is 0.12 μB per atom, changes by −0.05% when squeezed and by +0.05% when stretched, so d ln m/d ln V is 0.03. The net moment doesn't change.", "A small strain leads to a lower energy, so the structure may be unstable, and these results are for it with its symmetry kept.", "A slope of under 1 eV in the volume is within the method's error, so even its sign is unsure.", "The remaining notes are on the crystal's structure and ground state.", "Learned potentials relaxed some other structures of this formula and put them higher, and DFT didn't calculate them, so one may still be lower.", "The magnetic order is undecided, since the lowest states are too close to rank with confidence.", "The gap depends on the order: in r²SCAN+U and on the same k-points, another state, with opposed spins and no net moment, has a gap that is 0.07 eV wider."]}, "run_times": {"this_property": ["r²SCAN+U relaxation in a fixed cell, 7 runs (18 atoms, 160 k-points, spin-polarised): from 28 s (2 steps) to 58 s (6 steps) on 16 vCPUs, summing to 5.1 min.", "r²SCAN+U single point with band energies, 3 runs (18 atoms, 160 k-points, spin-polarised): from 22 s (bands at 47 k-points) to 29 s (bands at 61 k-points) on 16 vCPUs (AMD EPYC), summing to 76 s.", "Together these used 1.7 vCPU-hours."]}}